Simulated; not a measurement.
{"formula": "TiVRuSn", "space_group": "F-43m", "property": "Mössbauer parameters", "of": {"nucleus": "99Ru"}, "method": {"name": "r²SCAN", "program": "dft", "known_error": "In our tests its isomer shifts missed 11 measured ones by 0.06 mm/s on average, of a range of 1.9."}, "notes": ["The parameters are for atoms at rest. Velocities are for the γ ray of 89.4 keV.", "The hyperfine field rests on the calculated magnetic order, leaves out its orbital and dipolar parts, which can be as large, and isn't given as a value. In our tests on two oxides, with parallel spins, it was 0.9 and 2.9 times the measured one.", "The isomer shift is against Ru metal, from the density at the nucleus by a straight line that is fitted to the measured shifts of 11 sites. Four of those are complex ions, which we calculated in salts of our own choice.", "The values leave out spin–orbit coupling.", "The remaining notes are on the crystal's structure and ground state.", "r²SCAN can give a metal moments that are too large, or that the real one lacks, and can choose the wrong order."], "structure": {"cell": {"a": 6.338}, "sites": [["Ti", "4a", 0, 0, 0], ["V", "4c", 0.25, 0.25, 0.25], ["Ru", "4d", 0.75, 0.75, 0.75], ["Sn", "4b", 0.5, 0.5, 0.5]], "relaxed_in": "r²SCAN", "starting_structure": "a calculated one from the Alexandria database"}, "values": {"sites": {"Ru": {"isomer_shift_mm_per_s": -0.42, "quadrupole_coupling_mm_per_s": 0, "contact_hyperfine_field_T": null}}}, "ground_state": {"method": "r²SCAN", "program": "dft", "energy_above_hull_meV_per_atom": 0, "magnetic_order": "ferromagnetic"}, "notes_on_the_results": {"notes": ["At Ru the calculation gives a contact hyperfine field of −24.5 T, counted as positive along the crystal's net spin moment.", "By Löwdin's projections, Ru's d orbitals hold 7.57 electrons. These counts move charge from anions to cations, so they compare only between sites with like neighbours, and to about 0.03 electron.", "The remaining notes are on the crystal's structure and ground state.", "Spin–orbit coupling takes the ground state's density of states at the Fermi level from 0.04 to 0.07 per eV per atom."]}, "run_times": {"this_property": ["r²SCAN single point with electric field gradients (4 atoms, 25×25×25 k-mesh, spin-polarised): 44 s on 16 vCPUs (AMD EPYC).", "r²SCAN single point with electric field gradients (4 atoms, 18×18×18 k-mesh, spin-polarised): 79 s on 4 vCPUs (Intel Xeon).", "r²SCAN single point (4 atoms, 15×15×15 k-mesh, spin-polarised): 45 s on 4 vCPUs (Intel Xeon).", "Together these used 20 vCPU-minutes."]}}